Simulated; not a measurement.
{"formula": "SrAgBiSe3", "space_group": "P2_1/m", "property": "dielectric response", "method": {"name": "r²SCAN perturbation theory for the field, and r²SCAN+rVV10 finite displacements for the vibrations, at 0 K", "program": "dft", "known_error": "In our tests of r²SCAN on salts of Pb or Bi, without spin–orbit coupling, the static permittivity was typically 17% from the measured one and up to 68% (12 crystals), and no electronic permittivity under 10 was compared with a measurement."}, "notes": ["The indices and the reflectance, at normal incidence, hold well below the gap and above the vibrations, and the polarisability is by Clausius and Mossotti's relation. A single permittivity is a mean over directions, and the single index and the reflectance follow from the mean electronic permittivity. The principal indices are listed lowest first, and the birefringence is their spread.", "Tensors have x along a and y in the plane of a and b, and a Born tensor is that of the atom at its site's listed position, with a row for each direction of the field. An element's sites are numbered in the structure's order.", "The listed frequencies are harmonic, at Γ and transverse, with each degenerate set given once. Stability away from Γ wasn't calculated.", "The remaining notes are on the crystal's structure and ground state.", "r²SCAN+rVV10 puts Cu's and Ag's filled d levels too high, so such a compound's gap is typically 0.6 to 1.1 eV too narrow, and can close.", "With spin–orbit coupling a gap in r²SCAN+rVV10 is usually too narrow, so it needn't be nearer the real one than the gap without."], "caution": "Some of these results are doubtful; see the notes after them.", "structure": {"cell": {"a": 8.529, "b": 4.209, "c": 9.273, "beta": 103.56}, "sites": [["Ag", "2e", 0.0853, 0.25, 0.0844], ["Sr", "2e", 0.1922, 0.25, 0.746], ["Bi", "2e", 0.6749, 0.25, 0.6599], ["Se", "2e", 0.0954, 0.25, 0.3795], ["Se", "2e", 0.5682, 0.25, 0.34], ["Se", "2e", 0.7475, 0.25, 0.9915]], "relaxed_in": "r²SCAN+rVV10", "starting_structure": "a calculated one from the Alexandria database"}, "values": {"static_permittivity": 32.1, "electronic_permittivity": 8.84, "ionic_permittivity": 23.3, "refractive_index": 2.97, "principal_refractive_indices": [2.757, 3.007, 3.142], "birefringence": 0.386, "reflectance_below_the_gap": 0.247, "electronic_polarisability_Å3_per_formula_unit": 27.9, "static_permittivity_tensor": [[20.6, 0, 6.0], [0, 49.3, 0], [6.0, 0, 26.4]], "electronic_permittivity_tensor": [[7.92, 0, 0.6], [0, 9.87, 0], [0.6, 0, 8.72]], "born_charges_e": [{"site": "Ag", "mean": 0.84, "tensor": [[0.81, 0, 0.15], [0, 1.04, 0], [0.37, 0, 0.69]]}, {"site": "Sr", "mean": 3.06, "tensor": [[3.19, 0, -0.58], [0, 2.77, 0], [-0.59, 0, 3.21]]}, {"site": "Bi", "mean": 4.89, "tensor": [[3.49, 0, 1.58], [0, 6.39, 0], [1.09, 0, 4.79]]}, {"site": "Se1", "mean": -3.04, "tensor": [[-2.96, 0, -0.39], [0, -4.0, 0], [-0.38, 0, -2.16]]}, {"site": "Se2", "mean": -3.1, "tensor": [[-2.9, 0, -0.39], [0, -3.84, 0], [-0.06, 0, -2.58]]}, {"site": "Se3", "mean": -2.65, "tensor": [[-1.64, 0, -0.38], [0, -2.36, 0], [-0.42, 0, -3.95]]}], "infrared_active_frequencies_cm-1": [34, 43, 59, 67, 74, 98, 105, 110, 116, 130, 134, 136, 149, 157, 159], "permittivity_that_each_adds": [0.06, 0.02, 9.76, 0.02, 2.86, 1.15, 3.82, 2.67, 1.91, 0.17, 0.32, 0.02, 0.34, 0.01, 0.13], "other_optical_frequencies_cm-1": [36, 42, 56, 66, 71, 93, 95, 101, 109, 112, 116, 136, 136, 142, 144, 146, 155, 166], "highest_polar_longitudinal_frequency_cm-1": 184}, "ground_state": {"method": "r²SCAN+rVV10", "program": "dft", "energy_above_hull_meV_per_atom": 31, "magnetic_order": "none"}, "notes_on_the_results": {"notes": ["The least direct gap is only 1.26 eV in r²SCAN+rVV10, whose gaps are usually too narrow, and spin–orbit coupling is left out, so the electronic permittivity and the figures that follow from it may be far off.", "Of the 23.3 that the ions add to the mean permittivity, 9.76 comes from the vibration at 59 cm⁻¹ (kinetic energy 44% Bi, 33% Se and 17% Sr), 3.82 from that at 105 cm⁻¹ (48% Sr and 42% Se) and 2.86 from that at 74 cm⁻¹ (36% Se, 34% Bi and 21% Sr). The polar vibrations' mean frequency, weighted by what each adds and taken over inverse squares, is 74 cm⁻¹.", "The lowest optical vibration's kinetic energy is 48% Ag, 32% Se and 10% Bi, and the highest one's 90% Se.", "The structure's symmetry forbids piezoelectricity."]}, "run_times": {"this_property": ["r²SCAN+rVV10 finite-difference Γ-point phonons with their ground state (12 atoms, 72 k-points): 1.9 min on 16 vCPUs (AMD EPYC).", "r²SCAN DFPT permittivity and Born charges with their ground state (12 atoms, 72 k-points, further k-points of its own for the field's response): 68 s on 16 vCPUs (AMD EPYC).", "Together these used 48 vCPU-minutes."]}}